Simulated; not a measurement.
{"formula": "KH2PO4", "space_group": "Fdd2", "property": "lattice thermal conductivity", "of": {"temperature_K": 300}, "method": {"name": "the phonons' Boltzmann equation with three-phonon, four-phonon and isotope scattering, and wave-like tunnelling between branches, on forces from r²SCAN", "program": "The DFT code, and phono3py 4.13, with our own scripts for the force constants, the four-phonon rates and the isotopes' scattering", "known_error": "In our test of r²SCAN near 300 K on 44 crystals that are bonded in three dimensions, it lay typically 13% above single crystals' measured values and 50% above polycrystals', and one in ten was off by a factor of 2. None of those was a metal or a magnet, or held hydrogen. Our first tests had four-phonon rates from the quartic constants alone. With this record's method, on r²SCAN's or r²SCAN+rVV10's forces from the DFT code, 68 crystals' conductivities near 300 K lay a median of 12% above their measured values, and missed them by a factor of 1.3 on average. Most of those have no molecular ion."}, "notes": ["The conductivity is a mean over directions, for the perfect lattice as it is at 0 K, whether or not that survives to this temperature.", "The force constants were fitted to the forces in 86 randomly displaced supercells, with Born charges found by perturbation theory with r²SCAN.", "The strongest bonds set the cubic forces' share, which says little of a loosely held atom.", "The carriers' medians are weighted by the heat that each mode carries, and that of the free path needn't be the product of the other two. These medians follow whichever modes still carry the heat, so more scattering can raise them.", "Branches are counted from the lowest at each wavevector.", "The phonons' mesh has 700 wavevectors, and a listed mode's share of the heat is that of all its equivalent wavevectors together. The modes nearest Γ also stand for the longer waves that the mesh misses, so their shares, and those of the lowest frequencies, depend on the mesh.", "Tunnelling between branches is in the conductivity, and is left out of the shares of the heat and of the medians.", "Hydrogen's zero-point motion is large, and its effect on the force constants is left out. In our test, r²SCAN gave LiH 1.5 times its measured conductivity, and NaH 3 times a pressed pellet's.", "An element's sites are numbered in the order in which the structure lists them.", "Wavevectors q are in the reciprocal axes of the conventional cell.", "The remaining notes are on the crystal's structure and ground state.", "The gap in r²SCAN is typically 20 to 30% too narrow, by our tests."], "values": {"conductivity_W_per_m_K": 2.1, "conductivity_by_axis_W_per_m_K": {"a": 2.2, "b": 2.5, "c": 1.5}, "isotopically_pure_conductivity_W_per_m_K": 2.1, "conductivity_in_100_nm_grains_W_per_m_K": 1.8, "conductivity_by_axis_within_one_100_nm_grain_W_per_m_K": {"a": 2.0, "b": 2.2, "c": 1.3}, "frequency_below_which_heat_is_carried_in_100_nm_grains_cm-1": {"50%": 60, "90%": 214}, "percent_of_heat_by_the_lowest_three_branches_in_100_nm_grains": 75, "lattice_thermal_diffusivity_mm2_per_s": 1.1, "isochoric_heat_capacity_MJ_per_m3_K": 1.88, "heat_carriers": {"median_free_path_nm": null, "median_speed_km_per_s": 2.6, "median_lifetime_ps": null, "percent_of_heat_capacity_that_carries_half_the_heat": null}, "frequency_below_which_heat_is_carried_cm-1": {"50%": 56, "90%": 177}, "percent_of_heat_by_frequency_cm-1": {"0 to 50": 41, "50 to 100": 41, "100 to 150": 6, "150 to 200": 2, "200 to 250": 3, "250 to 300": 0, "300 to 350": 0, "350 to 400": 0, "400 to 450": 2, "over 450": 4}, "percent_of_heat_by_branch": {"1": 31, "2": 28, "3": 20, "4": 3, "5": 3, "6": 2, "7 to 48": 14}, "modes_that_carry_the_most_heat": [{"branch": 1, "at": "q = (1/5, 0, 0)", "equivalent_wavevectors": 2, "frequency_cm-1": 15, "speed_km_per_s": 2.4, "lifetime_ps": null, "percent_of_heat": null}, {"branch": 3, "at": "q = (1/5, 1/5, 1/7)", "equivalent_wavevectors": 8, "frequency_cm-1": 56, "speed_km_per_s": 5.0, "lifetime_ps": null, "percent_of_heat": null}, {"branch": 1, "at": "q = (0, 1/5, 0)", "equivalent_wavevectors": 2, "frequency_cm-1": 17, "speed_km_per_s": 2.6, "lifetime_ps": null, "percent_of_heat": null}, {"branch": 3, "at": "q = (0, 1/5, 1/7)", "equivalent_wavevectors": 4, "frequency_cm-1": 42, "speed_km_per_s": 4.3, "lifetime_ps": null, "percent_of_heat": null}, {"branch": 2, "at": "q = (1/5, 1/5, 0)", "equivalent_wavevectors": 4, "frequency_cm-1": 22, "speed_km_per_s": 2.4, "lifetime_ps": null, "percent_of_heat": null}, {"branch": 3, "at": "q = (1/5, 0, 1/7)", "equivalent_wavevectors": 4, "frequency_cm-1": 41, "speed_km_per_s": 4.2, "lifetime_ps": null, "percent_of_heat": null}, {"branch": 2, "at": "q = (0, 0, 1/7)", "equivalent_wavevectors": 2, "frequency_cm-1": 16, "speed_km_per_s": 2.3, "lifetime_ps": null, "percent_of_heat": null}, {"branch": 1, "at": "q = (1/5, 1/5, 1/7)", "equivalent_wavevectors": 8, "frequency_cm-1": 22, "speed_km_per_s": 2.1, "lifetime_ps": null, "percent_of_heat": null}], "heat_capacity_weighted_anharmonic_linewidth_percent_of_frequency": 3.1, "cubic_forces_at_classical_thermal_displacements_percent_of_harmonic": 16, "four_phonon_percent_of_heat_carrying_phonons_scattering": 11, "tunnelling_percent_of_conductivity": 24}, "measured": ["Measured on KH2PO4 (I-42d): thermal conductivity 1.34 W/(m K) (319 K).", "Measured on KH2PO4 (I-42d): thermal conductivity 1.3395 W/(m K) (in the basal plane, 319 K).", "Measured on KH2PO4 (tetragonal, I-42d): thermal conductivity 1.21 W/(m K) (along c).", "Measured on KH2PO4 (I-42d): thermal conductivity 1.3 W/(m K).", "Measured on KH2PO4 (tetragonal, I-42d): thermal conductivity 1.34 W/(m K) (in the basal plane, 315 K).", "Measured on KH2PO4 (I-42d): thermal conductivity 1.21 W/(m K) (312 K).", "Measured on KH2PO4 (I-42d): thermal conductivity 1.21 W/(m K) (along c, 312 K)."], "structure": {"cell": {"a": 10.597, "b": 10.522, "c": 6.948}, "sites": [["K", "8a", 0, 0, 0], ["H", "16b", 0.0351, 0.184, 0.6171], ["P", "8a", 0, 0, 0.4805], ["O", "16b", 0.034, 0.3851, 0.1184], ["O", "16b", 0.1161, 0.0343, 0.3652]], "relaxed_in": "r²SCAN", "starting_structure": "a measured one from the Crystallography Open Database"}, "ground_state": {"method": "r²SCAN", "program": "dft", "energy_above_hull_meV_per_atom": 0, "magnetic_order": "none"}, "notes_on_the_results": {"notes": ["The isotopes' scattering is by Tamura's formula, with each atom's density of modes from our own sum over 20,833 wavevectors, in place of phono3py's widths.", "The four-phonon rates are our own sum of the golden rule. Beside the quartic constants, their amplitude has the cubic ones in second order, which cancel much of the quartic term where stiff bonds swing.", "Resonances, which the three-phonon rates already count, are subtracted from the four-phonon ones, and a rate that then falls below zero is set to zero.", "In a piezoelectric crystal single modes' lifetimes are sensitive to the dynamical quadrupoles, which are left out. So the listed modes have no lifetimes or shares of the heat, and only the speed is given for the carriers.", "The conductivity would be 11% higher without four-phonon scattering, and 2% higher in the relaxation-time approximation.", "Our own correction for the longest sound waves, which phono3py's mesh samples poorly, gives 9% of the conductivity.", "The grains' walls are taken to scatter every phonon. The conductivity in grains includes 0.49 W/(m K) of tunnelling, which was calculated again with the walls' scattering added to the modes' widths. The values by axis within one grain include tunnelling.", "Tunnelling isn't calculated again for the mean values without four-phonon scattering and with one isotope of each element, but is held at 0.49 W/(m K).", "By the fitted force constants, the lowest optical mode at Γ is 95 cm⁻¹, with 89% of its kinetic energy on O (76% on O1 and 13% on O2); and the lowest mode of the waves that double the cell, at the zone-boundary point q = (0, 0, 1), is 50 cm⁻¹, with 54% of its kinetic energy on O (27% on O2 and 27% on O1), 23% on K and 22% on P. A mode can be low because its atoms are heavy, so these shares needn't show which atom is held most loosely.", "A separate calculation of its harmonic spectrum, by frozen waves, found no imaginary mode at its own wavevectors."]}, "run_times": {"this_property": ["Drawing of randomly displaced supercells: 2 s on 4 vCPUs (AMD EPYC).", "r²SCAN single point, 50 runs: from 6 s (80 atoms, 4 k-points) to 10 s (64 atoms, 2×2×2 k-mesh) on 16 vCPUs (AMD EPYC), summing to 6.5 min.", "r²SCAN single point, 40 runs: from 10 s (48 atoms, 4 k-points) to 19 s (48 atoms, 2×2×2 k-mesh) on 4 vCPUs (AMD EPYC), summing to 10 min.", "r²SCAN DFPT permittivity and Born charges with their ground state (16 atoms, 45 k-points, further k-points of its own for the field's response): 9 s on 16 vCPUs (AMD EPYC).", "phono3py and our own script, phonon Boltzmann transport with three-phonon scattering and randomly sampled four-phonon processes, after a fit of force constants to given forces (16 atoms, 700 three-phonon q-points): 32 min on 16 vCPUs (AMD EPYC).", "Together these used 11 vCPU-hours."]}}